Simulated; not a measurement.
{"formula": "Mn4Co3Ru", "space_group": "Pmmm", "property": "Mössbauer parameters", "of": {"nucleus": "99Ru"}, "method": {"name": "r²SCAN", "program": "dft", "known_error": "In our tests its isomer shifts missed 11 measured ones by 0.06 mm/s on average, of a range of 1.9."}, "notes": ["The parameters are for atoms at rest. Velocities are for the γ ray of 89.4 keV. The coupling is eQVzz, for the excited level's tabulated quadrupole moment Q of +231 mb (Stone, IAEA, INDC(NDS)-0833, 2021).", "The hyperfine field rests on the calculated magnetic order, leaves out its orbital and dipolar parts, which can be as large, and isn't given as a value. In our tests on two oxides, with parallel spins, it was 0.9 and 2.9 times the measured one.", "The isomer shift is against Ru metal, from the density at the nucleus by a straight line that is fitted to the measured shifts of 11 sites. Four of those are complex ions, which we calculated in salts of our own choice. We haven't compared this nucleus's calculated couplings with measured ones.", "The gradients are those of the magnetic state, whose order, uneven filling of the orbitals or slight distortion can give a site a gradient or an asymmetry that the structure's symmetry forbids.", "The remaining notes are on the crystal's structure and ground state.", "r²SCAN puts the magnetic metals Cr, Fe and Co too low in energy beside many of their compounds, so one that has been made can seem unstable, most of all where that element is among its competing phases.", "r²SCAN can give a metal moments that are too large, or that the real one lacks, and can choose the wrong order.", "r²SCAN's large moments on Mn made several metals' volumes over 5% too large in our tests."], "values": {"sites": {"Ru": {"isomer_shift_mm_per_s": 0.08, "quadrupole_coupling_mm_per_s": 0.27, "Vzz_1e21_V_per_m2": 3.51, "asymmetry": 0.47, "Vzz_axis": "along a", "contact_hyperfine_field_T": null}}}, "structure": {"cell": {"a": 2.869, "b": 4.099, "c": 8.173}, "sites": [["Mn", "1a", 0, 0, 0], ["Mn", "1c", 0, 0, 0.5], ["Mn", "2r", 0, 0.5, 0.2412], ["Co", "1f", 0.5, 0.5, 0], ["Co", "2s", 0.5, 0, 0.2484], ["Ru", "1h", 0.5, 0.5, 0.5]], "relaxed_in": "r²SCAN", "starting_structure": "a calculated one from the Alexandria database"}, "ground_state": {"method": "r²SCAN", "program": "dft", "energy_above_hull_meV_per_atom": 88, "magnetic_order": "ferromagnetic"}, "notes_on_the_results": {"notes": ["At Ru the calculation gives a contact hyperfine field of −49.7 T, counted as positive along the crystal's net spin moment.", "By Löwdin's projections, Ru's d orbitals hold 7.45 electrons, and dxy + dx²−y² − (dxz + dyz)/2 − dz² is +0.07, with z along the axis of Vzz. These counts move charge from anions to cations, so they compare only between sites with like neighbours, and to about 0.03 electron. A positive imbalance makes Vzz more positive, but uneven p orbitals, which aren't counted, often outweigh it."]}, "run_times": {"this_property": ["r²SCAN single point with electric field gradients, 2 runs (8 atoms, spin-polarised): 65 s (1,980 k-points) and 2.1 min (3,920 k-points) on 16 vCPUs (AMD EPYC).", "r²SCAN single point (8 atoms, 900 k-points, spin-polarised): 44 s on 16 vCPUs (AMD EPYC).", "Together these used 62 vCPU-minutes."]}}